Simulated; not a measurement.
{"formula": "GaRhMoO6", "space_group": "P4_2nm", "property": "band gap under pressure", "method": {"name": "r²SCAN, from cells of slightly less and more volume with the shape and atoms relaxed, at 0 K", "program": "dft", "known_error": "In our tests of r²SCAN on nine mostly stiff crystals without moments, the gap's dE/d ln V was on average 1.0 eV from the measured one and its dE/dP 7 meV per GPa, though a soft crystal's error per GPa can be many times that."}, "caution": "Some of these results are doubtful; see the notes after them.", "values": {"gap_slope_with_pressure_meV_per_GPa": 3.4, "gap_slope_with_log_volume_eV": -0.79, "least_direct_gap_slope_with_log_volume_eV": -0.88, "hydrostatic_bulk_modulus_GPa": 229}, "structure": {"cell": {"a": 4.612, "c": 8.906}, "sites": [["Ga", "2a", 0, 0, 0], ["Rh", "2a", 0, 0, 0.3326], ["Mo", "2a", 0, 0, 0.6619], ["O", "4c", 0.1915, 0.1915, 0.8259], ["O", "4c", 0.1996, 0.1996, 0.1626], ["O", "4c", 0.2024, 0.2024, 0.5092]], "relaxed_in": "r²SCAN", "starting_structure": "a calculated one from the Alexandria database"}, "ground_state": {"method": "r²SCAN", "program": "dft", "energy_above_hull_meV_per_atom": 43, "band_gap_eV": 0.41, "magnetic_order": "none"}, "notes_on_the_results": {"notes": ["With 2% less and more volume (steps of 0.02 in ln V), and the shape and atoms relaxed, the pressure changes by +4.83 and −4.35 GPa, which is a bulk modulus of 229 GPa. Each 1% of volume changes a by 0.33% and c by 0.33%.", "The r²SCAN gap changes by +18 meV when squeezed and by −14 meV when stretched, so dE/d ln V is −0.79 eV and dE/dP is 3.4 meV per GPa.", "The least direct gap changes by +21 meV when squeezed and by −14 meV when stretched, so its dE/d ln V is −0.88 eV and its dE/dP is 3.8 meV per GPa.", "A slope of under 1 eV in the volume is within the method's error, so even its sign is unsure.", "The remaining notes are on the crystal's structure and ground state.", "In r²SCAN, a gap as narrow as this crystal's is often half the real one, or less."]}, "run_times": {"this_property": ["r²SCAN relaxation in a fixed cell, 5 runs (18 atoms, 192 k-points): from 14 s (4 steps) to 20 s (6 steps) on 16 vCPUs (AMD EPYC), summing to 81 s.", "r²SCAN single point with band energies, 3 runs (18 atoms, 128 k-points, bands at 31 k-points): 18 to 19 s each on 4 vCPUs (AMD EPYC), summing to 56 s.", "Together these used 25 vCPU-minutes."]}}